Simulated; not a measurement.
{"formula": "K3Cu(CN)4", "space_group": "R3c", "property": "second-order optical susceptibility", "method": {"name": "r²SCAN perturbation theory to third order, for the electrons at low frequency with the ions held", "program": "The DFT code, with our own scripts for the figures over directions", "known_error": "In our tests on 17 crystals with gaps over 1.5 eV in r²SCAN, a main entry was typically 15% from the one measured with infrared light and at worst 3 times it, in NaNO₂, and small entries were far rougher."}, "notes": ["The response has local fields but no excitons, and keeps r²SCAN's own gap, which is about 4.4 eV on its k-mesh, though a mesh can miss the band edges.", "d is half of χ⁽²⁾, in Voigt's notation with x along a and z along c. Symmetry, and Kleinman's at low frequency, gives the entries that aren't listed, and all change sign in the inverted crystal.", "A powder's d is Kurtz and Perry's root mean square over orientations, which ignores phase matching. The largest d is a size, without its sign.", "Miller's ratio is the powder's d over the cube of the mean linear susceptibility.", "The remaining notes are on the crystal's structure and ground state.", "The gap in r²SCAN is typically 20 to 30% too narrow, by our tests."], "structure": {"cell": {"a": 9.64, "c": 17.042}, "sites": [["K", "18b", 0.044, 0.4275, 0], ["Cu", "6a", 0, 0, 0.0567], ["C", "6a", 0, 0, 0.1712], ["C", "18b", 0.0171, 0.1971, 0.5198], ["N", "6a", 0, 0, 0.2399], ["N", "18b", 0.0107, 0.3803, 0.1684]], "relaxed_in": "r²SCAN", "starting_structure": "a calculated one from the Materials Project"}, "values": {"powder_d_pm_per_V": 1.2, "largest_d_with_pump_and_harmonic_polarised_alike_pm_per_V": 1.45, "light_polarised_for_that_d": "at θ = 62° from z and φ = 30° from x", "d_pm_per_V": {"d33": -1.25, "d31": 1.25, "d22": -0.3}, "refractive_indices_for_light_polarised": {"across c": 1.58, "along c": 1.571}, "miller_ratio_pm_per_V": 0.364}, "measured": ["Measured: refractive index 1.5215 (at 589 nm, in the basal plane).", "Measured: refractive index 1.519 (at 589 nm, along c)."], "ground_state": {"method": "r²SCAN", "program": "dft", "energy_above_hull_meV_per_atom": 44, "magnetic_order": "none"}, "notes_on_the_results": {"notes": ["The CN groups are held in one orientation here. In a real crystal such groups often turn or are disordered, which can average their share of the effect away. Copper's filled 3d levels lie too high in r²SCAN, which often makes the gap far too narrow, so the electrons' response may be several times too large."]}, "run_times": {"this_property": ["r²SCAN DFPT Raman tensors and χ⁽²⁾ with their ground state (24 atoms, 2×2×2 k-mesh, 3×3×3 k-mesh for the density and further k-points of its own for the field's response): 47 s on 16 vCPUs (Intel Xeon)."]}}